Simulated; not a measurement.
{"formula": "NiSnOS", "space_group": "P-1", "property": "electric field gradients and quadrupole couplings", "method": {"name": "r²SCAN", "program": "our DFT code", "known_error": "In our tests on 74 crystals, none a known magnet or with a U, 83 quadrupole couplings lay typically 10% from the measured ones, but small ones can be far off, and in four salts with nearly degenerate d orbitals Fe's Mössbauer splittings were mostly 1.6 to 3 times too large."}, "notes": ["The gradients are for atoms at rest. Vzz is the tensor's principal value of largest size. A coupling is the size of eQVzz/h, for the isotope's tabulated quadrupole moment Q (Stone, IAEA, INDC(NDS)-0833, 2021).", "Spin–orbit coupling is left out, which can move the gradients at and beside Sn. In our tests it moved some heavy elements' by next to nothing, and Bi's in Bi₂Se₃ by over half.", "The gradient at Ni is less sure than the known error says. In our repeats of gradients over 0.3 × 10²¹ V/m² that passed our other checks, our DFT code's and VASP's sizes differed by over a quarter at 17 of 48 sites of Ni and 12 of 44 of Ir, against 4% of all others.", "The gradients are those of the magnetic state, whose order, uneven filling of the orbitals or slight distortion can give a site a gradient or an asymmetry that the structure's symmetry forbids. Where it makes a site's atoms differ, the largest is given. An NQR line leaves out the hyperfine field of that order, which would split it.", "The remaining notes are on the crystal's structure and ground state.", "r²SCAN can choose the wrong magnetic order, or give one to a crystal that really has none."], "caution": "Some of these results are doubtful; see the notes after them.", "structure": {"cell": {"a": 4.622, "b": 4.905, "c": 6.322, "alpha": 69.49, "beta": 89.71, "gamma": 89.99}, "sites": [["Ni", "2i", 0.2492, 0.2668, 0.4615], ["Sn", "2i", 0.2876, 0.787, 0.9062], ["O", "2i", 0.2675, 0.3668, 0.1292], ["S", "2i", 0.2475, 0.7322, 0.5038]], "relaxed_in": "r²SCAN", "starting_structure": "a calculated one from the Open Quantum Materials Database"}, "values": {"sites": {"Ni": {"Vzz_1e21_V_per_m2": -3.95, "asymmetry": 0.31, "isotope": "61Ni", "quadrupole_coupling_size_MHz": 15.5, "highest_NQR_line_MHz": 7.86}, "Sn": {"Vzz_1e21_V_per_m2": -28.0, "asymmetry": 0.38}, "O": {"Vzz_1e21_V_per_m2": 4.13, "asymmetry": 0.95, "Vzz_axis": "at 42° to its shortest bond (to Ni)", "isotope": "17O", "quadrupole_coupling_size_MHz": 2.56, "highest_NQR_line_MHz": 0.681}, "S": {"Vzz_1e21_V_per_m2": -5.23, "asymmetry": 0.54, "isotope": "33S", "quadrupole_coupling_size_MHz": 8.78, "highest_NQR_line_MHz": 4.59}}}, "ground_state": {"method": "r²SCAN", "program": "our DFT code", "energy_above_hull_meV_per_atom": 248, "magnetic_order": "antiferromagnetic"}, "notes_on_the_results": {"notes": ["By Löwdin's projections, O's p orbital along the axis of Vzz holds 1.60 electrons, and the two across it 1.72 each on average. These counts move charge from anions to cations, so they compare only between sites with like neighbours, and to about 0.03 electron. In our tests an imbalance of under 0.2 electron followed the gradient poorly.", "Where the asymmetry is near 1, Vzz's sign and axis say little.", "The remaining notes are on the crystal's structure and ground state.", "The crystal's relaxation began in space group P4/nmm with 8 atoms in the primitive cell, and didn't keep that symmetry.", "Against the structure on which the magnetic orders were first compared, the lowest one's relaxation strains the crystal by up to 28.0% and shifts atoms by up to 0.33 Å.", "Without a U, the gap in r²SCAN of a compound with moments on an open d shell can be several times too narrow."]}, "run_times": {"this_property": ["Our DFT code, r²SCAN single point with electric field gradients (16 atoms, 160 k-points, spin-polarised): 36 s on 16 vCPUs (AMD EPYC).", "Our DFT code, r²SCAN single point (16 atoms, 160 k-points, spin-polarised): 41 s on 16 vCPUs (AMD EPYC).", "Together these used 21 vCPU-minutes."]}}